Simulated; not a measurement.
{"step": "CH3CHO* → CH3CO* + H*", "face": "δ-Ni₂Si(100)", "about": "Part of a network of reactions for the thermal atomic layer deposition of Ni2Si on itself. The slab was cut from the crystal at rev-vdW-DF2's lattice (a = 5.016, b = 3.715, c = 7.040 Å), and is 6.9 Å thick, with its lowest 44% of atoms held and Ni outermost. In rev-vdW-DF2 it had the lowest surface energy, by only 1 to 3%, of 57 endings of 9 low-index faces that aren't polar, each in its smallest cell, at chemical potentials midway between those of the film's equilibria with its two neighbouring solids. In rev-vdW-DF2's tests of this slab with Cl, CO and an adatom, a finer k-mesh than the energies' moved an energy of adsorption by up to 0.007 eV (0.5%), a wider cell (where the site was the same) by 0.009 eV (0.7%), and more held layers by 0.07 eV (5.0%), where the percentages are of those energies' mean size. The film is taken to be this form of the crystal, though it may grow in another, or be amorphous.", "method": "Plane-wave PAW DFT in our DFT code. rev-vdW-DF2 made the structures and vibrations, from starts that learned potentials proposed, and r²SCAN+rVV10, optB88-vdW and RPBE are single points on those structures. optB88-vdW is close kin to rev-vdW-DF2, so their agreement shows little, and RPBE has no dispersion, so it binds large fragments too weakly. A star marks what is adsorbed. Each fragment is alone in its cell on a clean face, where a film that grows is crowded and rough. Energies are electronic, with no zero-point energy unless they say so. The slab is Ni48Si24, with its lowest 32 atoms held, in a cell of 1.05 nm² by 25 Å, with a dipole correction. Its k-mesh is 2×2 shifted for structures and 3×3 for energies, which are extrapolated from a Gaussian smearing of 0.2 eV. Each energy had a search for lower electronic states. rev-vdW-DF2's also tested for a magnet, and the other methods have spin only where it found one. Wavenumbers are with the slab held still, so by the reduced mass the stretch of a bond to one of its atoms is too low, by up to about half where that atom is much the lighter. Reactants and products are each at their lowest found, and apart, from runs that aren't among those timed here. Free molecules and solids were relaxed in rev-vdW-DF2 too, in cells and meshes of their own, and each method has one cutoff for them and the slab. Atoms count as bonded within 1.22 times the sum of their covalent radii plus 0.1 Å, and hollows of different stacking aren't told apart.", "search": "The learned potential PET-MAD began 18 scans and 40 guesses with the bonds half made, and refined the lowest, which it also tried at 24 other places. Another learned potential climbed from 32 copies of the lowest tops. DFT tried 2 of the lowest paths, and a lower one may exist. Moves between sites and conformers are taken to be faster than the step. One calculator jumped between all these structures, which is the likely cause of any warning on its trajectory's energy.", "known_errors": ["Against 15 barriers of small molecules on Ru, Rh, Ir and NiAl, derived from measurements (three are those of functionals that match molecular beams, one of them RPBE), the mean absolute error was 0.41 eV (46% of the mean size) in rev-vdW-DF2, 0.50 (55%) in r²SCAN+rVV10, 0.35 (39%) in optB88-vdW and 0.16 (18%) in RPBE. On average rev-vdW-DF2 put the 7 from the gas 0.56 eV (77%) too low, the 5 splittings on the surface 0.29 eV (31%) too low and the 3 recombinations 0.28 eV (22%) too high. In rev-vdW-DF2, 29 differences between them of over 0.2 eV (0.87 on average) were 58% off, and 86% had the right sign. So rev-vdW-DF2 missed our pass mark (0.2 eV and 25%, with differences under 50% off and 85% right in sign). RPBE met it. Trends between faces are barely tested. No measured case had a halogen, a precursor or a large ligand, or was on Mo or a silicide.", "A random 162 steps were searched again on PET-MAD alone, about three times as hard and from another seed. In rev-vdW-DF2 its top was over 0.1 eV lower (about 14% of a typical barrier) in 24, and that much higher in 11. Only 10 of the lower ones were converged saddles that lead to the products, and those were at most 0.5 eV lower.", "As a test of the program alone, VASP made r²SCAN+rVV10 single points on the same structures for 1099 steps of smaller fragments without spin. Its barriers differed from our DFT code's by a mean 0.004 eV (0.6% of their mean size), and by at most 0.03."], "outcome": "The top is a saddle that was converged on DFT's forces, with a negative curvature along its mode. DFT relaxations from its two sides gave the structures before and after it. Those could stop at 0.05 eV/Å, so either may be a shelf and no true minimum.", "top_above_the_reactants_eV": {"rev-vdW-DF2": 0.15, "r²SCAN+rVV10": 0.05, "optB88-vdW": 0.26, "RPBE": 0.3, "range": "0.25 eV, 132% of their mean size (0.21 eV without RPBE)"}, "top_above_the_free_molecule_eV": {"rev-vdW-DF2": -0.8, "r²SCAN+rVV10": -1.04, "optB88-vdW": -0.71, "RPBE": -0.03, "range": "1.01 eV, 157% of their mean size (0.33 eV without RPBE)", "signs": "too near zero to tell"}, "reaction_energy_eV": {"rev-vdW-DF2": -0.23, "r²SCAN+rVV10": -0.34, "optB88-vdW": -0.14, "RPBE": -0.09, "range": "0.25 eV, 125% of their mean size (0.20 eV without RPBE)", "signs": "agree"}, "rates": {"about": "By transition-state theory, at kT/h over the highest in free energy of the top and the two sides, with no tunnelling, diffusion or count of equivalent paths. Where two fragments meet, a constant is per site, and is to be multiplied by both coverages. The adsorbate's atoms vibrate harmonically on a rigid slab, with imaginary modes and those under 50 cm⁻¹ raised to that, which understates the entropy of what is loosely bound.", "°C": [200, 300, 400], "forward": {"rev-vdW-DF2_zero_point_change_to_the_top_eV": -0.13, "rev-vdW-DF2_prefactor_over_the_top_at_300_°C_per_s": "1.2e+12", "log10_rate_constant_per_s": {"rev-vdW-DF2": [11.8, 11.9, 11.9], "r²SCAN+rVV10": [12.8, 12.7, 12.7], "optB88-vdW": [10.6, 10.9, 11.1], "RPBE": [10.1, 10.5, 10.8], "range": [2.7, 2.2, 1.9], "range_without_RPBE": [2.2, 1.8, 1.6]}}, "backward": {"rev-vdW-DF2_zero_point_change_to_the_top_eV": 0.0, "rev-vdW-DF2_prefactor_over_the_top_at_300_°C_per_s": "4.3e+12", "log10_rate_constant_per_s": {"rev-vdW-DF2": [8.6, 9.3, 9.8], "r²SCAN+rVV10": [8.4, 9.2, 9.7], "optB88-vdW": [8.3, 9.1, 9.6], "RPBE": [8.4, 9.2, 9.7], "range": [0.3, 0.2, 0.2], "range_without_RPBE": [0.3, 0.2, 0.2]}}, "from_the_gas": {"about": "Of an ideal gas that is trapped at every collision, and then either leaves or takes this step, on 15 sites a nm².", "collisions_per_site_and_s_at_10_Pa": [12000.0, 11000.0, 10000.0], "log10_chance_per_collision": {"rev-vdW-DF2": [0.0, 0.0, 0.0], "r²SCAN+rVV10": [0.0, 0.0, 0.0], "optB88-vdW": [0.0, 0.0, 0.0], "RPBE": [-3.4, -3.5, -3.5], "range": [3.4, 3.5, 3.5], "range_without_RPBE": [0.0, 0.0, 0.0]}}}, "in_rev-vdW-DF2": {"apart": {"CH3CHO*": "O to 1 Ni", "CH3CO*": "C to 1 Ni; O to 1 Ni", "H*": "H to 2 Ni"}, "along_the_path": {"before": {"eV_against_the_top_on_the_structures_mesh": -0.1, "parting_C5–H6_Å": 1.21, "bonded": "C to 1 Ni; H to 1 Ni; O to 1 Ni"}, "top": {"eV_against_the_top_on_the_structures_mesh": 0.0, "parting_C5–H6_Å": 1.52, "bonded": "C to 1 Ni; H to 1 Ni; O to 1 Ni"}, "after": {"eV_against_the_top_on_the_structures_mesh": -0.35, "parting_C5–H6_Å": 2.4, "bonded": "C to 1 Ni; H to 2 Ni; O to 1 Ni"}}, "at_the_top": {"bonds_to_the_slab_Å": {"C5–Ni(s)": [1.92], "H6–Ni(s)": [1.55], "O7–Ni(s)": [1.97]}, "own_bonds_Å": {"C1–H2": 1.1, "C1–H3": 1.1, "C1–H4": 1.1, "C1–C5": 1.5, "C5–O7": 1.26}, "bader_charge_e": -0.33, "bader_charges_e": {"C1": 0.01, "H2": 0.04, "H3": 0.03, "H4": 0.04, "C5": 0.7, "H6": -0.06, "O7": -1.1}, "work_function_eV": {"clean": 4.95, "with_it": 4.55}, "d_band_centre_of_the_bonded_atoms_when_clean_eV": -1.33, "largest_move_of_a_slab_atom_Å": 0.43, "wavenumbers_cm-1": "672i 61 114 145 166 243 317 495 585 692 942 969 1058 1326 1400 1415 1441 1699 2933 2997 3046", "structure_Å": "C1 0.00 0.00 2.92; H2 -0.84 -0.71 2.96; H3 0.94 -0.57 2.91; H4 -0.05 0.64 3.82; C5 -0.16 0.84 1.68; H6 1.18 1.34 1.18; O7 -1.05 1.73 1.68; Ni(s) 0.79 0.32 0.09; Ni(s) -1.68 2.64 0.06"}}, "notes": ["No barrier was sought between the gas and its adsorbed state."], "run_times": ["a search for a fragment's poses with the learned potential PET-MAD (79 atoms): 543 s on 16 vCPUs (AMD EPYC).", "a search for a step's saddles with the learned potential PET-MAD (79 atoms): 1,004 s on 16 vCPUs (AMD EPYC).", "rev-vdW-DF2 search for a saddle and its ends in our DFT code, with the learned potential PET-MAD choosing the steps (79 atoms): 691 s on 16 vCPUs (Intel Xeon).", "rev-vdW-DF2 relaxation of a slab in our DFT code (72 atoms): 23 s on 16 vCPUs (AMD EPYC).", "rev-vdW-DF2 single point on a slab in our DFT code, with a search for lower electronic states, 3 runs (72 to 79 atoms): 17 to 340 s each on 16 vCPUs (AMD EPYC, Intel Xeon).", "r²SCAN+rVV10 single point on a slab in our DFT code, with a search for lower electronic states, 2 runs (72 to 79 atoms): 100 to 176 s each on 16 vCPUs (AMD EPYC).", "optB88-vdW single point on a slab in our DFT code, with a search for lower electronic states, 2 runs (72 to 79 atoms): 37 to 55 s each on 16 vCPUs (AMD EPYC).", "RPBE single point on a slab in our DFT code, with a search for lower electronic states, 2 runs (72 to 79 atoms): 30 to 49 s each on 16 vCPUs (AMD EPYC, Intel Xeon).", "searches for saddles and their ends with a learned potential, and not DFT (79 atoms): 19 s on one shared H100.", "rev-vdW-DF2 force constants of an adsorbate by finite differences in our DFT code, 2 runs (79 atoms): 809 to 900 s each on 16 vCPUs (Intel Xeon)."]}